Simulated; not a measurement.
{"series": "Ions by the loss of X from LuX, in the gas", "what_changes": "the ligand X", "about": "These values are gathered from the members' own records, and the series may have further members that aren't given here. A pair of members is compared in the methods that have both. The methods disagree on it if two put it in opposite orders, each by more than any stated margin, and it's otherwise too close to tell if one is within that margin. Signs are counted likewise. A percentage is null where the mean size is within the margin. Agreement between methods doesn't show that they're right.", "quantities": [{"quantity": "the threshold at 0 K of dissociative attachment, with the electron on what is lost, in eV", "methods_and_checks": ["A threshold is the least energy that an electron has to bring for the parts at rest, with no barrier or resonance calculated, and a negative one means that the step gives out energy. Single points in PySCF, in a triple-zeta basis with diffuse functions (quadruple zeta for CCSD(T)), on ωB97X-D3(BJ) structures, with a shared spin–orbit shift and, unless the value is vertical, zero-point energy. A member may never have been made. Each ion has the lowest form that any start reached. Other isomers weren't searched for, and may lie lower. Thresholds of attachment aren't checked against measurements."], "members": [{"member": "e⁻ + LuH → Lu + H⁻ (X = H)", "note": "The spin–orbit shift, which is only rough for a transition metal's ions, is 0.11 eV for this value. One determinant may give only part of the spin–orbit lowering of the free Lu, so thresholds that produce it may be too high.", "ωB97M-V": 2.38, "PBE0-D3(BJ)": 2.37, "r²SCAN-D4": 2.23, "B2GP-PLYP-D3(BJ)": 2.56, "CCSD(T)": 2.44}, {"member": "e⁻ + LuMe → Lu + CH3⁻ (X = Me)", "note": "One determinant may give only part of the spin–orbit lowering of the free Lu, so thresholds that produce it may be too high.", "ωB97M-V": 3.14, "PBE0-D3(BJ)": 3.17, "r²SCAN-D4": 3.05, "B2GP-PLYP-D3(BJ)": 3.26, "CCSD(T)": 3.1}, {"member": "e⁻ + LuF → Lu + F⁻ (X = F)", "note": "The spin–orbit shift, which is only rough for a transition metal's ions, is 0.12 eV for this value. One determinant may give only part of the spin–orbit lowering of the free Lu, so thresholds that produce it may be too high.", "ωB97M-V": 4.0, "PBE0-D3(BJ)": 3.94, "r²SCAN-D4": 3.93, "B2GP-PLYP-D3(BJ)": 4.07, "CCSD(T)": 4.03}, {"member": "e⁻ + LuCl → Lu + Cl⁻ (X = Cl)", "note": "The spin–orbit shift, which is only rough for a transition metal's ions, is 0.12 eV for this value. One determinant may give only part of the spin–orbit lowering of the free Lu, so thresholds that produce it may be too high.", "ωB97M-V": 2.06, "PBE0-D3(BJ)": 2.01, "r²SCAN-D4": 1.91, "B2GP-PLYP-D3(BJ)": 2.21, "CCSD(T)": 2.13}, {"member": "e⁻ + LuBr → Lu + Br⁻ (X = Br)", "note": "The spin–orbit shift, which is only rough for a transition metal's ions, is 0.11 eV for this value. One determinant may give only part of the spin–orbit lowering of the free Lu, so thresholds that produce it may be too high.", "ωB97M-V": 1.62, "PBE0-D3(BJ)": 1.57, "r²SCAN-D4": 1.46, "B2GP-PLYP-D3(BJ)": 1.83, "CCSD(T)": 1.67}, {"member": "e⁻ + LuI → Lu + I⁻ (X = I)", "note": "One determinant may give only part of the spin–orbit lowering of the free Lu, so thresholds that produce it may be too high.", "ωB97M-V": 1.01, "PBE0-D3(BJ)": 0.98, "r²SCAN-D4": 0.84, "B2GP-PLYP-D3(BJ)": 1.31, "CCSD(T)": 1.07}, {"member": "e⁻ + Lu(OH) → Lu + OH⁻ (X = OH, hydroxo)", "note": "One determinant may give only part of the spin–orbit lowering of the free Lu, so thresholds that produce it may be too high.", "ωB97M-V": 4.3, "PBE0-D3(BJ)": 4.26, "r²SCAN-D4": 4.2, "B2GP-PLYP-D3(BJ)": 4.37, "CCSD(T)": 4.28}], "agreement": {"margin": 0.05, "all methods": {"on_each_member's_sign": {"agree": 7, "disagree": 0}, "on_each_pair's_order": {"agree": 21, "disagree": 0}}, "PBE0-D3(BJ) against ωB97M-V": {"on_each_member's_sign": {"agree": 7, "disagree": 0}, "on_each_pair's_order": {"agree": 21, "disagree": 0}, "mean_difference": -0.03, "mean_absolute_difference_as_percent_of_the_mean_size": 1.5, "mean_absolute_difference_in_changes_between_members_as_percent_of_their_mean_size": 2.4}, "r²SCAN-D4 against ωB97M-V": {"on_each_member's_sign": {"agree": 7, "disagree": 0}, "on_each_pair's_order": {"agree": 21, "disagree": 0}, "mean_difference": -0.127, "mean_absolute_difference_as_percent_of_the_mean_size": 4.8, "mean_absolute_difference_in_changes_between_members_as_percent_of_their_mean_size": 3.1}, "B2GP-PLYP-D3(BJ) against ωB97M-V": {"on_each_member's_sign": {"agree": 7, "disagree": 0}, "on_each_pair's_order": {"agree": 21, "disagree": 0}, "mean_difference": 0.157, "mean_absolute_difference_as_percent_of_the_mean_size": 5.9, "mean_absolute_difference_in_changes_between_members_as_percent_of_their_mean_size": 6.6}, "CCSD(T) against ωB97M-V": {"on_each_member's_sign": {"agree": 7, "disagree": 0}, "on_each_pair's_order": {"agree": 21, "disagree": 0}, "mean_difference": 0.03, "mean_absolute_difference_as_percent_of_the_mean_size": 1.8, "mean_absolute_difference_in_changes_between_members_as_percent_of_their_mean_size": 3.3}}}, {"quantity": "the threshold at 0 K of dissociative ionisation, in eV", "methods_and_checks": ["A threshold is the least energy that an electron has to bring for the parts at rest, with no barrier or resonance calculated, and a negative one means that the step gives out energy. Single points in PySCF, in a triple-zeta basis with diffuse functions (quadruple zeta for CCSD(T)), on ωB97X-D3(BJ) structures, with a shared spin–orbit shift and, unless the value is vertical, zero-point energy. A member may never have been made. Each ion has the lowest form that any start reached. Other isomers weren't searched for, and may lie lower. The check that follows covers only the members that are marked as within it. On 16 measured thresholds of dissociative ionisation (of halomethanes, three hydrides and three carbonyls), ωB97M-V is off by a mean of 0.25 eV (2.1%), which passes the limit of 3% that was set beforehand, as do its trends."], "members": [{"member": "e⁻ + LuH → Lu⁺ + H + 2 e⁻ (X = H)", "ωB97M-V": 8.42, "PBE0-D3(BJ)": 8.5, "r²SCAN-D4": 8.79, "B2GP-PLYP-D3(BJ)": 8.22, "CCSD(T)": 8.36}, {"member": "e⁻ + LuMe → Lu⁺ + CH3 + 2 e⁻ (X = Me)", "ωB97M-V": 8.47, "PBE0-D3(BJ)": 8.64, "r²SCAN-D4": 8.8, "B2GP-PLYP-D3(BJ)": 8.36, "CCSD(T)": 8.36}, {"member": "e⁻ + LuF → Lu⁺ + F + 2 e⁻ (X = F)", "ωB97M-V": 12.61, "PBE0-D3(BJ)": 12.7, "r²SCAN-D4": 13.1, "B2GP-PLYP-D3(BJ)": 12.57, "CCSD(T)": 12.58}, {"member": "e⁻ + LuCl → Lu⁺ + Cl + 2 e⁻ (X = Cl)", "ωB97M-V": 10.91, "PBE0-D3(BJ)": 11.07, "r²SCAN-D4": 11.37, "B2GP-PLYP-D3(BJ)": 10.87, "CCSD(T)": 10.86}, {"member": "e⁻ + LuBr → Lu⁺ + Br + 2 e⁻ (X = Br)", "note": "The spin–orbit shift, which is only rough for a transition metal's ions, is 0.12 eV for this value.", "ωB97M-V": 10.12, "PBE0-D3(BJ)": 10.38, "r²SCAN-D4": 10.67, "B2GP-PLYP-D3(BJ)": 10.21, "CCSD(T)": 10.14}, {"member": "e⁻ + LuI → Lu⁺ + I + 2 e⁻ (X = I)", "note": "The spin–orbit shift, which is only rough for a transition metal's ions, is 0.25 eV for this value.", "ωB97M-V": 9.2, "PBE0-D3(BJ)": 9.5, "r²SCAN-D4": 9.72, "B2GP-PLYP-D3(BJ)": 9.37, "CCSD(T)": 9.21}, {"member": "e⁻ + Lu(OH) → Lu⁺ + OH + 2 e⁻ (X = OH, hydroxo)", "ωB97M-V": 11.27, "PBE0-D3(BJ)": 11.39, "r²SCAN-D4": 11.7, "B2GP-PLYP-D3(BJ)": 11.26, "CCSD(T)": 11.27}], "agreement": {"margin": 0.05, "all methods": {"on_each_member's_sign": {"agree": 7, "disagree": 0}, "on_each_pair's_order": {"agree": 20, "disagree": 0, "too_close_to_tell": 1}}, "PBE0-D3(BJ) against ωB97M-V": {"on_each_member's_sign": {"agree": 7, "disagree": 0}, "on_each_pair's_order": {"agree": 20, "disagree": 0, "too_close_to_tell": 1}, "mean_difference": 0.169, "mean_absolute_difference_as_percent_of_the_mean_size": 1.7, "mean_absolute_difference_in_changes_between_members_as_percent_of_their_mean_size": 5.3}, "r²SCAN-D4 against ωB97M-V": {"on_each_member's_sign": {"agree": 7, "disagree": 0}, "on_each_pair's_order": {"agree": 20, "disagree": 0, "too_close_to_tell": 1}, "mean_difference": 0.45, "mean_absolute_difference_as_percent_of_the_mean_size": 4.4, "mean_absolute_difference_in_changes_between_members_as_percent_of_their_mean_size": 5.1}, "B2GP-PLYP-D3(BJ) against ωB97M-V": {"on_each_member's_sign": {"agree": 7, "disagree": 0}, "on_each_pair's_order": {"agree": 20, "disagree": 0, "too_close_to_tell": 1}, "mean_difference": -0.02, "mean_absolute_difference_as_percent_of_the_mean_size": 0.9, "mean_absolute_difference_in_changes_between_members_as_percent_of_their_mean_size": 7.7}, "CCSD(T) against ωB97M-V": {"on_each_member's_sign": {"agree": 7, "disagree": 0}, "on_each_pair's_order": {"agree": 20, "disagree": 0, "too_close_to_tell": 1}, "mean_difference": -0.0314, "mean_absolute_difference_as_percent_of_the_mean_size": 0.4, "mean_absolute_difference_in_changes_between_members_as_percent_of_their_mean_size": 2.9}}}]}